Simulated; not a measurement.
{"formula": "Ag2MgSnS4", "space_group": "I-4", "property": "phonon spectrum", "method": {"name": "harmonic phonons by finite displacements in r²SCAN", "program": "The DFT code for the forces and phonopy 4.13 for the interpolation, with our own scripts for the force constants and sums", "known_error": "In our tests of r²SCAN on insulators without moments, the highest optical frequency at Γ, without any longitudinal shift, was typically 1.3% from the measured one (91 crystals) and the entropy at 298 K 1.2% (62), with nine in ten within about 6 and 4%, but one soft polar mode was 30% too low."}, "notes": ["The force constants are from frozen waves at 4 distinct wavevectors, on a superlattice that is at least 11 Å across.", "The LO–TO splitting is from Born charges and ε∞ found by perturbation theory with r²SCAN.", "The optical frequencies at Γ are without the shift of the longitudinal modes.", "The sums over the modes are given whether or not the crystal survives to each temperature, and leave out anharmonicity and thermal expansion.", "An instability between the calculated wavevectors could be missed, as could a weak one to a uniform strain.", "The Debye temperature is that of a Debye spectrum with the same mean frequency, and can lie far from the usual one, which rests on the sound waves.", "The dispersion's lines are in the reciprocal axes of the conventional cell, and run from Γ up to the wave that doubles the primitive cell. A point with * is interpolated, which is least sure for the lowest branches, and can make a real mode imaginary. At ζ = 0 the longitudinal modes have their shift for that direction.", "Wavevectors q are in the reciprocal axes of the conventional cell.", "The values leave out spin–orbit coupling.", "The remaining notes are on the crystal's structure and ground state.", "r²SCAN puts Cu's and Ag's filled d levels too high, so such a compound's gap is typically 0.6 to 1.1 eV too narrow, and can close."], "structure": {"cell": {"a": 5.84, "c": 11.214}, "sites": [["Ag", "2a", 0, 0, 0], ["Ag", "2c", 0, 0.5, 0.25], ["Mg", "2b", 0, 0, 0.5], ["Sn", "2d", 0, 0.5, 0.75], ["S", "8g", 0.2306, 0.254, 0.6254]], "relaxed_in": "r²SCAN", "starting_structure": "a calculated one from the Alexandria database"}, "values": {"has_imaginary_modes": false, "highest_frequency_cm-1": 384, "optical_frequencies_at_gamma_cm-1": [32, 32, 54, 63, 88, 88, 153, 153, 184, 210, 210, 210, 233, 254, 319, 319, 324, 333, 349, 349, 349], "highest_longitudinal_frequency_at_gamma_cm-1": 384, "frequencies_at_zone_boundary_cm-1": {"q = (0, 0, 1)": [31, 31, 47, 47, 47, 48, 79, 79, 103, 156, 156, 161, 208, 208, 213, 226, 271, 304, 326, 326, 348, 348, 362, 369], "q = (1/2, 0, 1/2)": [32, 33, 42, 50, 57, 64, 78, 87, 102, 149, 155, 172, 198, 216, 224, 225, 252, 304, 323, 336, 346, 352, 355, 363], "q = (1/2, 1/2, 0)": [32, 34, 40, 42, 43, 49, 77, 84, 109, 142, 166, 166, 202, 206, 220, 224, 269, 302, 328, 333, 341, 346, 349, 363]}, "dispersion_cm-1": {"(ζ, 0, 0)": {"ζ = 0": [0, 0, 0, 32, 32, 54, 63, 88, 89, 153, 155, 184, 210, 211, 217, 233, 254, 319, 324, 332, 333, 349, 349, 375], "ζ = 1/4*": [24, 28, 34, 39, 51, 57, 67, 86, 89, 149, 156, 180, 202, 217, 219, 230, 252, 312, 323, 335, 340, 348, 351, 371], "ζ = 1/2*": [33, 37, 40, 47, 60, 66, 72, 89, 101, 145, 158, 174, 196, 220, 221, 225, 252, 304, 322, 342, 344, 352, 353, 363], "ζ = 3/4*": [34, 38, 45, 47, 52, 56, 74, 85, 108, 151, 157, 166, 198, 212, 220, 225, 263, 301, 325, 336, 348, 350, 359, 364], "ζ = 1": [31, 31, 47, 47, 47, 48, 79, 79, 103, 156, 156, 161, 208, 208, 213, 226, 271, 304, 326, 326, 348, 348, 362, 369]}, "(ζ, ζ, 0)": {"ζ = 0": [0, 0, 0, 32, 32, 54, 63, 88, 89, 153, 155, 184, 210, 211, 217, 233, 254, 319, 324, 332, 333, 349, 349, 375], "ζ = 1/8*": [18, 22, 33, 35, 41, 55, 65, 87, 89, 151, 155, 182, 205, 213, 220, 232, 253, 316, 322, 333, 337, 348, 350, 373], "ζ = 1/4*": [30, 32, 37, 38, 57, 64, 73, 84, 91, 147, 156, 176, 199, 216, 223, 227, 255, 311, 322, 334, 341, 347, 351, 369], "ζ = 3/8*": [34, 36, 37, 39, 51, 57, 77, 84, 103, 143, 160, 171, 197, 215, 220, 224, 264, 305, 325, 334, 342, 346, 350, 365], "ζ = 1/2": [32, 34, 40, 42, 43, 49, 77, 84, 109, 142, 166, 166, 202, 206, 220, 224, 269, 302, 328, 333, 341, 346, 349, 363]}, "(0, 0, ζ)": {"ζ = 0": [0, 0, 0, 32, 32, 54, 63, 88, 88, 153, 153, 187, 211, 211, 224, 233, 254, 319, 319, 324, 333, 349, 349, 384], "ζ = 1/4*": [12, 12, 29, 33, 33, 54, 64, 87, 87, 153, 153, 184, 210, 210, 222, 232, 257, 318, 320, 320, 340, 349, 349, 383], "ζ = 1/2*": [24, 24, 37, 37, 45, 53, 75, 84, 84, 155, 155, 176, 209, 209, 218, 230, 263, 311, 323, 323, 348, 348, 349, 379], "ζ = 3/4*": [30, 30, 43, 43, 47, 50, 81, 81, 94, 156, 156, 166, 208, 208, 214, 227, 268, 306, 325, 325, 348, 348, 357, 373], "ζ = 1": [31, 31, 47, 47, 47, 48, 79, 79, 103, 156, 156, 161, 208, 208, 213, 226, 271, 304, 326, 326, 348, 348, 362, 369]}}, "density_of_states": {"bin_width_cm-1": 20, "percent_of_modes": [0, 12, 12, 5, 6, 3, 0, 7, 5, 3, 6, 8, 3, 2, 0, 4, 8, 12, 4, 0]}, "mean_frequency_cm-1": 187, "mean_frequency_by_element_cm-1": {"Ag": 65, "Mg": 253, "Sn": 143, "S": 242}, "debye_temperature_of_the_mean_frequency_K": 359, "widest_gap_cm-1": 28, "branch_groups": [{"branches": 9, "range_cm-1": [0, 112], "kinetic_energy_percent": {"Ag": 59, "Sn": 22, "S": 15}}, {"branches": 3, "range_cm-1": [140, 187], "kinetic_energy_percent": {"S": 50, "Mg": 27, "Ag": 13, "Sn": 10}}, {"branches": 4, "range_cm-1": [194, 233], "kinetic_energy_percent": {"S": 88}}, {"branches": 1, "range_cm-1": [251, 271], "kinetic_energy_percent": {"S": 95}}, {"branches": 7, "range_cm-1": [299, 384], "kinetic_energy_percent": {"S": 67, "Mg": 24}}], "zero_point_energy_meV_per_atom": 34.8, "vibrational_free_energy_meV_per_atom": {"50 K": 33, "100 K": 28, "200 K": 6, "298 K": -26, "600 K": -167, "1000 K": -412}, "vibrational_entropy_J_per_K_mol_atoms": {"50 K": 6.8, "100 K": 14.6, "200 K": 27.0, "298 K": 35.7, "600 K": 52.3, "1000 K": 64.9}, "isochoric_heat_capacity_J_per_K_mol_atoms": {"50 K": 8.5, "100 K": 14.5, "200 K": 20.7, "298 K": 22.8, "600 K": 24.4, "1000 K": 24.7}, "isochoric_specific_heat_at_298_K_J_per_g_K": 0.375, "mean_on_site_force_constant_N_per_m": {"Ag": 42, "Mg": 108, "Sn": 225, "S": 128}, "rms_displacement_along_one_axis_at_298_K_Å": {"Ag": 0.185, "Mg": 0.13, "Sn": 0.112, "S": 0.129}, "rms_displacement_along_one_axis_at_0_K_Å": {"Ag": 0.057, "Mg": 0.062, "Sn": 0.04, "S": 0.056}, "rms_displacement_by_axis_at_298_K_Å": {"Ag": {"c": 0.191, "perpendicular to c": 0.183}, "Mg": {"c": 0.126, "perpendicular to c": 0.132}, "Sn": {"c": 0.111, "perpendicular to c": 0.112}, "S": {"c": 0.135, "perpendicular to c": 0.126}}}, "ground_state": {"method": "r²SCAN", "program": "dft", "energy_above_hull_meV_per_atom": 5, "magnetic_order": "none"}, "notes_on_the_results": {"notes": ["The zone's boundary is listed only where a wave doubles the cell. The softest mode there has 85% of its kinetic energy on Ag and 13% on S, and moves the atoms mostly perpendicular to c. Ag moves furthest."]}, "run_times": {"this_property": ["r²SCAN single point, 15 runs (8 atoms, 128 k-points): 12 to 25 s each on 4 vCPUs (AMD EPYC), summing to 5.3 min.", "r²SCAN single point, 44 runs (16 atoms, 64 k-points): 11 to 33 s each on 16 vCPUs, summing to 11 min.", "r²SCAN DFPT permittivity and Born charges with their ground state (8 atoms, 128 k-points, further k-points of its own for the field's response): 29 s on 16 vCPUs (AMD EPYC).", "phonopy, phonon spectrum and thermal properties from given force constants (8 atoms): 3 s on 4 vCPUs (AMD EPYC).", "phonopy, phonon density of states from given force constants (8 atoms): 2 s on 4 vCPUs (AMD EPYC).", "phonopy, phonon dispersion from given force constants (8 atoms): 2 s on 4 vCPUs (AMD EPYC).", "Together these used 3.3 vCPU-hours."]}}